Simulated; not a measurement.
{"formula": "Pb2B2S5", "space_group": "P4_12_12", "property": "band gap under pressure", "method": {"name": "r²SCAN, from cells of slightly less and more volume with the shape and atoms relaxed, at 0 K", "program": "dft", "known_error": "In our tests of r²SCAN on nine mostly stiff crystals without moments, the gap's dE/d ln V was on average 1.0 eV from the measured one and its dE/dP 7 meV per GPa, though a soft crystal's error per GPa can be many times that."}, "notes": ["The slopes leave out spin–orbit coupling, which can change them.", "The remaining notes are on the crystal's structure and ground state.", "Without spin–orbit coupling, the gap in r²SCAN of a compound of Pb, Bi or Po can be far wider than the real one, as it is in PbTe and Bi₂Te₃.", "With spin–orbit coupling a gap in r²SCAN is usually too narrow, so it needn't be nearer the real one than the gap without."], "caution": "Some of these results are doubtful; see the notes after them.", "structure": {"cell": {"a": 9.702, "c": 15.662}, "sites": [["Pb", "8b", 0.0491, 0.3537, 0.0876], ["Pb", "8b", 0.0575, 0.7663, 0.07], ["B", "8b", 0.068, 0.0942, 0.8157], ["B", "8b", 0.0741, 0.7718, 0.8192], ["S", "4a", 0.4016, 0.4016, 0], ["S", "4a", 0.7356, 0.7356, 0], ["S", "8b", 0.066, 0.934, 0.6098], ["S", "8b", 0.0717, 0.2515, 0.8885], ["S", "8b", 0.0737, 0.6157, 0.8955], ["S", "8b", 0.0947, 0.235, 0.2517]], "relaxed_in": "r²SCAN", "starting_structure": "a calculated one from the Materials Project"}, "values": {"gap_slope_with_pressure_meV_per_GPa": -11.3, "gap_slope_with_log_volume_eV": 0.47, "least_direct_gap_slope_with_log_volume_eV": -0.29, "hydrostatic_bulk_modulus_GPa": 41.4}, "ground_state": {"method": "r²SCAN", "program": "dft", "energy_above_hull_meV_per_atom": 0, "band_gap_eV": 1.99, "band_gap_with_spin_orbit_eV": 1.58, "magnetic_order": "none"}, "notes_on_the_results": {"notes": ["With 2% less and more volume (steps of 0.02 in ln V), and the shape and atoms relaxed, the pressure changes by +0.88 and −0.78 GPa, which is a bulk modulus of 41.4 GPa. Each 1% of volume changes a by 0.28% and c by 0.44%.", "The r²SCAN gap changes by −9 meV when squeezed and by +10 meV when stretched, so dE/d ln V is 0.47 eV and dE/dP is −11.3 meV per GPa.", "The least direct gap changes by +5 meV when squeezed and by −6 meV when stretched, so its dE/d ln V is −0.29 eV and its dE/dP is 7.0 meV per GPa.", "A slope of under 1 eV in the volume is within the method's error, so even its sign is unsure.", "The remaining notes are on the crystal's structure and ground state.", "The ground state's band edges weren't searched for again with spin–orbit coupling, so its gap with that may be too wide."]}, "run_times": {"this_property": ["r²SCAN relaxation in a fixed cell, 5 runs (72 atoms, 36 k-points): from 1.7 min (4 steps) to 5.1 min (6 steps) on 16 vCPUs (Intel Xeon), summing to 15 min.", "r²SCAN single point with band energies, 3 runs (72 atoms, 8 k-points): from 66 s to 97 s (both of those: bands at 21 k-points) on 16 vCPUs (Intel Xeon), summing to 4.0 min.", "Together these used 5.1 vCPU-hours."]}}